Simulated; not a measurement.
{"formula": "BaCa4Te5", "space_group": "C2/m", "property": "lattice thermal conductivity", "of": {"temperature_K": 300}, "method": {"name": "the phonons' Boltzmann equation with three-phonon, four-phonon and isotope scattering, and wave-like tunnelling between branches, on forces from r²SCAN+rVV10", "program": "The DFT code, phono3py 4.13 and FourPhonon 1.3, with our own scripts for the force constants", "known_error": "In our test of r²SCAN near 300 K on 44 crystals that are bonded in three dimensions, it lay typically 13% above single crystals' measured values and 50% above polycrystals', and one in ten was off by a factor of 2."}, "notes": ["Ba and Ca are ordered here on sites with like surroundings, over which a real sample may mix them at random. The conductivity is the ordered model's. Scattering by disorder is left out, so the disordered alloy's may be several times lower, above all where it mixes unlike masses.", "The conductivity is a mean over directions, for the perfect lattice as it is at 0 K, whether or not that survives to this temperature.", "The force constants were fitted to the forces in 142 randomly displaced supercells, with Born charges found by perturbation theory with r²SCAN.", "The strongest bonds set the cubic forces' share, which says little of a loosely held atom.", "The carriers' medians are weighted by the heat that each mode carries, and that of the free path needn't be the product of the other two. These medians follow whichever modes still carry the heat, so more scattering can raise them.", "Branches are counted from the lowest at each wavevector.", "The phonons' mesh has 1,050 wavevectors, and a listed mode's share of the heat is that of all its equivalent wavevectors together. The modes nearest Γ also stand for the longer waves that the mesh misses, so their shares, and those of the lowest frequencies, depend on the mesh.", "Tunnelling between branches is in the conductivity, and is left out of the shares of the heat and of the medians.", "An element's sites are numbered in the order in which the structure lists them.", "Wavevectors q are in the reciprocal axes of the conventional cell.", "The values leave out spin–orbit coupling.", "The remaining notes are on the crystal's structure and ground state.", "The gap in r²SCAN+rVV10 is typically 20 to 30% too narrow, by our tests.", "With spin–orbit coupling a gap in r²SCAN+rVV10 is usually too narrow, so it needn't be nearer the real one than the gap without."], "structure": {"cell": {"a": 15.209, "b": 4.579, "c": 11.258, "beta": 119.51}, "sites": [["Ba", "2a", 0, 0, 0], ["Ca", "4i", 0.2017, 0, 0.7928], ["Ca", "4i", 0.4038, 0, 0.6006], ["Te", "2c", 0, 0, 0.5], ["Te", "4i", 0.2057, 0, 0.3143], ["Te", "4i", 0.3903, 0, 0.1091]], "relaxed_in": "r²SCAN+rVV10", "starting_structure": "a calculated one from the Alexandria database"}, "values": {"conductivity_W_per_m_K": 3.9, "conductivity_by_axis_W_per_m_K": {"a": 3.8, "b": 4.5, "c": 3.9}, "principal_conductivities_W_per_m_K": [3.0, 4.1, 4.5], "isotopically_pure_conductivity_W_per_m_K": 3.9, "conductivity_in_100_nm_grains_W_per_m_K": 2.5, "conductivity_by_axis_within_one_100_nm_grain_W_per_m_K": {"a": 2.4, "b": 2.8, "c": 2.4}, "frequency_below_which_heat_is_carried_in_100_nm_grains_cm-1": {"50%": 53, "90%": 93}, "percent_of_heat_by_the_lowest_three_branches_in_100_nm_grains": 54, "lattice_thermal_diffusivity_mm2_per_s": 3.3, "isochoric_heat_capacity_MJ_per_m3_K": 1.18, "heat_carriers": {"median_free_path_nm": 37, "median_speed_km_per_s": 1.9, "median_lifetime_ps": 18, "percent_of_heat_capacity_that_carries_half_the_heat": 1.9}, "frequency_below_which_heat_is_carried_cm-1": {"50%": 41, "90%": 84}, "percent_of_heat_by_frequency_cm-1": {"0 to 10": 6, "10 to 20": 15, "20 to 30": 14, "30 to 40": 14, "40 to 50": 13, "50 to 60": 12, "60 to 70": 8, "70 to 80": 6, "80 to 90": 4, "90 to 100": 2, "over 100": 5}, "percent_of_heat_by_branch": {"1": 35, "2": 19, "3": 15, "4": 6, "5": 5, "6": 3, "7 to 30": 18}, "modes_that_carry_the_most_heat": [{"branch": 1, "at": "q = (0, 1/15, 0)", "equivalent_wavevectors": 2, "frequency_cm-1": 9, "speed_km_per_s": 1.9, "lifetime_ps": 810, "percent_of_heat": 3.7}, {"branch": 2, "at": "q = (1/5, 1/15, −1/7)", "equivalent_wavevectors": 4, "frequency_cm-1": 14, "speed_km_per_s": 1.9, "lifetime_ps": 430, "percent_of_heat": 2.9}, {"branch": 1, "at": "q = (1/5, 1/15, −1/7)", "equivalent_wavevectors": 4, "frequency_cm-1": 13, "speed_km_per_s": 1.9, "lifetime_ps": 400, "percent_of_heat": 2.7}, {"branch": 1, "at": "q = (1/5, 0, −1/7)", "equivalent_wavevectors": 2, "frequency_cm-1": 10, "speed_km_per_s": 2.0, "lifetime_ps": 570, "percent_of_heat": 2.4}, {"branch": 1, "at": "q = (1/5, 2/15, −1/7)", "equivalent_wavevectors": 4, "frequency_cm-1": 21, "speed_km_per_s": 1.8, "lifetime_ps": 210, "percent_of_heat": 1.0}, {"branch": 3, "at": "q = (0, 1/15, 0)", "equivalent_wavevectors": 2, "frequency_cm-1": 19, "speed_km_per_s": 3.8, "lifetime_ps": 52, "percent_of_heat": 0.9}, {"branch": 1, "at": "q = (0, 1/15, 2/7)", "equivalent_wavevectors": 4, "frequency_cm-1": 21, "speed_km_per_s": 1.9, "lifetime_ps": 170, "percent_of_heat": 0.9}, {"branch": 3, "at": "q = (0, 1/15, 1/7)", "equivalent_wavevectors": 4, "frequency_cm-1": 26, "speed_km_per_s": 3.8, "lifetime_ps": 33, "percent_of_heat": 0.9}], "heat_capacity_weighted_anharmonic_linewidth_percent_of_frequency": 1.6, "cubic_forces_at_classical_thermal_displacements_percent_of_harmonic": 19, "four_phonon_percent_of_heat_carrying_phonons_scattering": 8, "tunnelling_percent_of_conductivity": 4}, "ground_state": {"method": "r²SCAN+rVV10", "program": "dft", "energy_above_hull_meV_per_atom": 26, "magnetic_order": "none"}, "notes_on_the_results": {"notes": ["The direction of the lowest principal value lies 27° from the normal to b and c.", "The conductivity would be 9% higher without four-phonon scattering, and unchanged in the relaxation-time approximation.", "Our own correction for the longest sound waves, which phono3py's mesh samples poorly, gives 9% of the conductivity.", "The grains' walls are taken to scatter every phonon. The conductivity in grains includes 0.16 W/(m K) of tunnelling, which was calculated again with the walls' scattering added to the modes' widths. The values by axis within one grain include tunnelling.", "Tunnelling isn't calculated again for the mean values without four-phonon scattering and with one isotope of each element, but is held at 0.15 W/(m K).", "By the fitted force constants, the lowest optical mode at Γ is 55 cm⁻¹, moving the atoms mostly along b, with 61% of its kinetic energy on Te (23% on Te1 and 22% on Te3) and 29% on Ba; and the lowest mode of the waves that double the cell, at q = (0, 0, 1/2), is 33 cm⁻¹, moving the atoms mostly along b, with 58% of its kinetic energy on Te (46% on Te3 and 12% on Te2), 32% on Ba and 10% on Ca. Under 40 cm⁻¹ the fit can be off by tens of cm⁻¹, and can hide a weak instability. A mode can be low because its atoms are heavy, so these shares needn't show which atom is held most loosely.", "A separate calculation of its harmonic spectrum, by frozen waves, found no imaginary mode at its own wavevectors."]}, "run_times": {"this_property": ["Drawing of randomly displaced supercells: 2 s on 4 vCPUs (AMD EPYC).", "r²SCAN+rVV10 single point, 146 runs: from 8 s (30 atoms, 2×2×2 k-mesh) to 47 s (50 atoms, 18 k-points) on 16 vCPUs (AMD EPYC), summing to 37 min.", "r²SCAN DFPT permittivity and Born charges with their ground state (10 atoms, 48 k-points, further k-points of its own for the field's response): 62 s on 16 vCPUs (AMD EPYC).", "phono3py and FourPhonon, phonon Boltzmann transport with three-phonon scattering and randomly sampled four-phonon processes, after a fit of force constants to given forces (10 atoms, 1,050 three-phonon q-points): 7.8 min on 16 vCPUs (AMD EPYC).", "Together these used 12 vCPU-hours."]}}